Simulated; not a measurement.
{"property": "adsorption energy", "adsorbate": "ZrCp(NMe2)3", "adsorbate_name": "(cyclopentadienyl)tris(dimethylamido)zirconium", "adsorbate_formula": "C11H23N3Zr", "surface": "bare rutile TiO₂(110)", "series": ["Adsorption of compounds of Zr on bare rutile TiO₂(110), changing the ligands", "Adsorption of ZrCp(NMe2)3 on rutile TiO₂(110), changing how the surface is ended"], "definition": "The energy of the slab with one adsorbate, less those of the relaxed clean slab and the free adsorbate, so that a negative one means binding. It has no zero-point, thermal or spin–orbit term.", "method": "Plane-wave PAW DFT, with a dipole correction and Gaussian smearing of 0.01 eV, extrapolated to none. r²SCAN+rVV10 relaxed the slabs at a cutoff of 570 eV with a shifted 2×2 mesh. rev-vdW-DF2, RPBE-D3, HSE06-D3 and ωB97M-V are self-consistent single points on those structures, at 510 eV (570 for ωB97M-V). D3 is the dftd3 library's, with zero damping for RPBE and Becke–Johnson damping for HSE06. The free adsorbate is in a box, at Γ, relaxed from a conformer that the learned potential OrbMol chose. The DFT code's cutoffs are the middle of a smooth edge, and its single points have its search for lower electronic states. The slab's runs have no spin, and that with the adsorbate was tested for a magnetic state.", "slab": "The slab was cut from the bulk crystal, with 3 trilayers, of which the lowest is held. Its back has split water, which stands in for the crystal below. Its cell has 78 O, 12 H and 36 Ti, and one adsorbate on one side, which is 0.87 per nm².", "search": "The learned potential PET-MAD with D3 and another learned potential proposed poses from 240 starts and 48 further moves. DFT took a few steps in 17 trials, and went on to relax 6. The search was for the whole molecule, and didn't look for its reactions, whose products may lie much lower. A further search with PET-MAD, from 80 more starts, let the molecule's ligands slip on its metal, and DFT's trials include its best whole poses. Starts were put in contact, so a barrier may lie between the gas and a structure here.", "known_errors": "Against 25 measured energies of small molecules on bare MgO, TiO₂ and ZnO, r²SCAN+rVV10 passed our check. It missed them by 0.12 eV on average (20% of their mean), always binding too strongly, and changes between like cases by 0.08 eV (23%). The other methods' errors in the energies were 9% in rev-vdW-DF2, 17% in RPBE-D3, 24% in HSE06-D3 and 19% in ωB97M-V. None of those adsorbates had Zr, so this case counts as unchecked. In 76 adsorptions of molecules on silicon and, less often, its oxide and nitride, mostly weak ones, the mean differences from our values corrected to CCSD(T) were 8% (0.05 eV) for r²SCAN+rVV10, 10% for rev-vdW-DF2, 12% for ωB97M-V, 15% for RPBE-D3 and 17% for HSE06-D3. In 70 random cases, two searches that were at least as thorough as this one differed by over 0.05 eV in five (by up to 1.2 eV, or about 50%), and in a sixth only one of them found a minimum with the molecule whole. So a lower structure is missed in a few per cent or more. In 25 cases, 1.3 to 2 times the area moved the energy by 0.02 eV on average (1%), and 0.19 at most. In 27 cases on nine crystalline faces, a slab half as thick again moved it by 0.01 eV on average (1%) and 0.08 at most, but on rutile TiO₂(110) the thickness moved it by up to 0.3 eV (12%).", "notes": ["Binding on this face swings with the number of layers. On the bare slab, split water is bound about 0.1 eV (8%) more strongly than the mean for six and seven layers, and NH₃ within 2% of it. The slab's highest filled level lies in its lower half, about 0.3 eV inside the upper half's gap."], "adsorption_energy_eV": {"r²SCAN+rVV10": -1.52, "rev-vdW-DF2": -1.16, "RPBE-D3": -1.46, "HSE06-D3": -1.74, "ωB97M-V": -1.68}, "agreement": "The 5 functionals agree on the sign. They span 0.58 eV, or 38% of r²SCAN+rVV10's value.", "lower_product_from_another_start": {"about": "So in r²SCAN+rVV10 the whole adsorbate is at best metastable. The barrier to this wasn't calculated and may be high, and other products may lie lower.", "binding": "It is split into C9H17N2Zr (bonded to the surface's O and Ti) and C2H6N (bonded to the surface's Ti). Within the adsorbate 1 Zr–N bond opened. Within the slab 1 Ti–O bond opened.", "energy_from_the_same_zero_eV": {"r²SCAN+rVV10": -4.28, "rev-vdW-DF2": -3.61, "RPBE-D3": -3.6, "HSE06-D3": -4.65, "ωB97M-V": -4.7}}, "log10_of_the_desorption_rate_per_s": {"about": "Only an estimate, which takes the binding energy for the barrier. Its prefactor of 1e16 per second is assumed, and could be off by two or three powers of ten. Each 0.1 eV of error in the energy is about another, and r²SCAN+rVV10 mostly binds too strongly, so the true rate is probably higher, and may lie outside the range. A reaction may come first.", "150 °C": {"r²SCAN+rVV10": -2, "range_over_the_functionals": [-5, 2]}, "300 °C": {"r²SCAN+rVV10": 3, "range_over_the_functionals": [1, 6]}}, "in_r²SCAN+rVV10": {"geometry": {"about": "A bond here is a distance within 0.4 Å of the sum of two covalent radii, or 0.3 Å with H.", "binding": "1 of its N is bonded to 1 Ti of the surface.", "bonds_to_the_surface": {"adsorbate N (which had bonds to 2 C and 1 Zr) to surface Ti (which had bonds to 5 O)": {"ang": [2.16], "bond_index_ICOBI": [0.57]}}, "height_of_its_lowest_N_over_the_outermost_O_ang": 1.23, "its_most_changed_bonds_free_and_adsorbed_ang": {"Zr–N": [[2.061, 2.363], [2.061, 2.015], [2.073, 2.083]], "Zr–C": [[2.588, 2.514], [2.561, 2.52], [2.585, 2.549], [2.567, 2.544]], "C–N": [[1.446, 1.48], [1.446, 1.479], [1.444, 1.451], [1.445, 1.452]]}, "angles_free_and_adsorbed_deg": {"at its bonded N": [[111.4, 120.2, 127.7], [92.6, 102.8, 105.1]]}, "largest_move_in_the_slab_but_for_H_ang": {"Ti": 0.51}, "shortest_distance_to_its_periodic_images_ang": 4.52}, "parts_of_the_energy_eV": {"straining_the_slab": 1.31, "straining_the_adsorbate": 1.12, "between_its_periodic_images_without_the_slab": -0.03, "joining_the_two_in_those_shapes": -3.92}, "rVV10's_term_within_the_whole_eV": -0.9, "bader_charges_e": {"net_on_the_adsorbate's_atoms": 0.25, "at_its_closest_bonds_before_and_after": {"adsorbate N (which had bonds to 2 C and 1 Zr)": [-1.24, -1.22], "surface Ti (which had bonds to 5 O)": [2.33, 2.33]}}, "dipole_of_the_free_adsorbate_debye": 0.41, "shift_of_the_vacuum_level_on_adsorption_eV": -1.78, "other_relaxed_structures": [{"binding": "1 of its N is bonded to 1 Ti of the surface. Within the adsorbate 1 Zr–H bond formed.", "closest_bonds": ["adsorbate N (which had bonds to 2 C and 1 Zr) to surface Ti (which had bonds to 5 O), 2.19 Å"], "energy_from_the_same_zero_eV": -1.42}, {"binding": "Its H is near enough to the surface's Ti for a long or partial bond.", "closest_bonds": ["adsorbate H (which had bonds to 1 C) to surface Ti (which had bonds to 5 O), 2.25 Å"], "energy_from_the_same_zero_eV": -1.17}], "structure": {"about": "In Å, from the slab's nearest atom, with z along the outward normal.", "cell_ang": [[10.972, 0.0, 0.0], [3.312, 10.46, 0.0], [0.0, 0.0, 34.0]], "adsorbate": ["Zr -0.35 -1.44 3.84", "C -2.18 -3.04 4.47", "C -2.33 -2.85 3.08", "C -2.70 -1.50 2.88", "C -2.80 -0.87 4.15", "C -2.48 -1.83 5.13", "H -1.88 -3.96 4.95", "H -2.15 -3.58 2.31", "H -2.96 -0.99 1.96", "H -3.08 0.16 4.31", "H -2.44 -1.66 6.20", "C 2.16 -2.72 3.86", "N 0.76 -3.12 3.79", "C 0.64 -4.55 3.69", "H 2.66 -3.18 4.73", "H 2.69 -3.00 2.95", "H 2.27 -1.63 3.98", "H 1.01 -5.04 4.60", "H 1.24 -4.92 2.84", "H -0.39 -4.85 3.51", "C -0.47 0.51 6.30", "N 0.24 -0.57 5.64", "C 1.15 -1.17 6.60", "H -0.96 0.16 7.22", "H 0.21 1.32 6.58", "H -1.24 0.94 5.66", "H 1.92 -0.45 6.92", "H 0.61 -1.49 7.50", "H 1.65 -2.04 6.19", "C 1.63 0.47 2.51", "N 0.25 0.10 2.15", "C -0.60 1.17 2.73", "H 1.72 0.60 3.59", "H 1.90 1.45 2.07", "H 2.35 -0.27 2.17", "H -0.25 2.16 2.42", "H -1.64 1.07 2.43", "H -0.53 1.16 3.83"], "nearest_atoms_of_the_slab": ["Ti 0.00 0.00 0.00", "O 1.85 -2.54 0.90", "O -0.51 -4.33 0.91", "O -2.01 2.73 0.89", "O 4.24 -0.84 0.92", "O 1.89 -0.08 -0.26", "O -1.94 0.15 -0.09", "O -4.33 0.91 0.93", "O -4.33 -1.58 -0.17", "O -2.89 -3.55 -0.20", "Ti -2.42 -1.69 -0.52", "O 0.43 1.90 -0.12", "Ti 2.32 1.79 -0.52", "O 0.42 4.41 0.92", "Ti 3.09 -1.73 -0.20", "Ti -0.77 3.54 -0.18", "Ti -1.70 -5.20 -0.17", "O 1.88 -5.08 -0.15", "Ti -3.16 1.79 -0.17", "O -0.53 -1.85 -0.16", "O 4.24 1.67 -0.19", "O 2.80 3.64 -0.17", "Ti 0.69 -3.47 -0.17", "Ti -5.53 0.04 -0.14", "O 4.26 -3.34 -0.17", "Ti -4.79 -3.43 -0.53"]}}, "orbital_levels_from_the_vacuum_eV": {"about": "A thin slab's edges differ from a thick crystal's, and may be those of either face. An empty level within 1.2 eV of the vacuum is left out.", "r²SCAN+rVV10": {"clean_slab_over_the_whole_zone": {"highest_filled": -7.53, "lowest_empty": -5.3}, "free_adsorbate": {"highest_filled": -4.51}, "clean_slab_on_the_mesh": {"highest_filled": -7.59, "lowest_empty": -5.22}, "with_the_adsorbate_on_the_mesh": {"highest_filled": -4.97, "lowest_empty": -3.39, "shares_of_those_on_the_adsorbate": [0.99, 0.0]}}, "HSE06": {"clean_slab_over_the_whole_zone": {"highest_filled": -8.26, "lowest_empty": -4.88}, "free_adsorbate": {"highest_filled": -5.11}, "clean_slab_on_the_mesh": {"highest_filled": -8.33, "lowest_empty": -4.82}, "with_the_adsorbate_on_the_mesh": {"highest_filled": -5.54, "lowest_empty": -3.02, "shares_of_those_on_the_adsorbate": [0.99, 0.0]}}}, "runs_below": "They are those on the slab with its adsorbate, and any that ran out of memory. The references' had like inputs, and are left out with their warnings. The first steps were stopped after six on purpose, which the DFT code can call a failure.", "run_times": ["run in the DFT code that needed more memory: 65 s on 8 vCPUs (AMD EPYC).", "relaxations with a learned potential, and not DFT (164 atoms): 40 s on one shared H100.", "search for poses with the learned potential PET-MAD-S 1.6.0 and D3, 2 runs (164 atoms): 2,221 to 2,584 s each on 16 vCPUs (AMD EPYC).", "r²SCAN+rVV10 first steps from several poses in the DFT code, 5 runs (164 atoms): 905 to 3,522 s each on 8 vCPUs (AMD EPYC, Intel Xeon).", "r²SCAN+rVV10 relaxation, 6 runs (164 atoms): 539 to 1,588 s each on 8 vCPUs (AMD EPYC).", "r²SCAN+rVV10 single point, 4 runs (164 atoms): 611 to 1,610 s each on 16 vCPUs (AMD EPYC, Intel Xeon).", "rev-vdW-DF2 and RPBE single points, 2 runs (164 atoms): 157 to 168 s each on 8 vCPUs (AMD EPYC).", "HSE06 single point, 2 runs (164 atoms): 2,403 to 4,831 s each on 16 vCPUs (Intel Xeon).", "run in the DFT code that needed more memory, 2 runs: 3,487 to 4,272 s each on 16 vCPUs (AMD EPYC, Intel Xeon).", "ωB97M-V single point, 2 runs (164 atoms): 2,408 to 3,059 s each on 32 vCPUs (AMD EPYC)."]}